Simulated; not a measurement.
{"material": "amorphous SiO₂/largely crystalline HfO₂ with an oxide layer of 50% Ac and 50% Hg", "family": "dipole layers between amorphous silica and largely crystalline hafnia", "design": {"dopant": "Hg", "codopant": "Ac", "share": 50}, "added_cations_1e14_per_cm2": {"Ac": 3.63, "Hg": 3.63}, "method": "Learned potentials made this structure. NEP89 quenched the two films, and PET-MAD relaxed them, and then, with every mass set to 25 u, melted the middle of the stack at 5000 K, held it at 3200 K for 4.5 ps, cooled it to 1400 K in 9 ps and then to 100 K, and relaxed it. r²SCAN at 500 eV (PAW, Γ point, dipole correction) then relaxed it for up to 12 steps, towards 0.12 eV/Å. Atoms tagged 0 stayed where the potentials put them, and those tagged 2 moved as one body. The undoped stacks' and crystalline oxides' values were calculated beforehand in the DFT code, with the same PAW files. A threshold shift is the vacuum step of a blank, which is the same stack with a layer of HfO₂, less this stack's.", "check_against_measurements": "This method missed its check: for six elements, differences between mean shifts were 0.32 V off, where 0.25 was allowed and predicting no change gives 0.44. That supports a large change's direction, and not its size. The other quantities are unchecked. No measured shift was compared for Ac. No measured shift was compared for Hg.", "limits": "There is no silicon channel, gate metal or fixed charge, and the layer was put at the interface by hand. The potentials have no explicit long-range electrostatics. PET-MAD's energies favour large dipoles more than r²SCAN's do, so it probably exaggerates differences between layers. The slab's free faces can set its gap. The melt's height is fixed by an assumed volume for each oxide, which the added thickness mostly repeats.", "note": "This is one small glass. Its step scatters from glass to glass by 0.6 to 1.2 V, depending on the layer, so only the mean of many is a prediction. A state's shares are as the DFT code divides it among the atoms, and another division would give other shares.", "zero_of_the_shifts": "The blank only adds HfO₂ to HfO₂, which should shift nothing, yet its vacuum step lies 0.26 ± 0.05 V from that of the stack with no layer, for an unknown cause. So the zero of these shifts is unsure by about that much, and those from the blank were mostly more negative than the measured ones.", "r2SCAN": {"vacuum_step_hafnia_less_silica_eV": 0.055, "slab_gap_eV": 0.77, "highest_filled_state_shares": {"O": 0.95, "Si": 0.0, "Hf": 0.05, "Hg": 0.0, "Ac": 0.0}, "lowest_empty_state_shares": {"O": 0.47, "Si": 0.01, "Hf": 0.02, "Hg": 0.49, "Ac": 0.01}, "threshold_shift_V": -1.961, "largest_force_left_eV_per_angstrom": 0.602, "dopants": {"Ac": {"effective_coordination_number": 6.56, "oxygen_bond_angstrom": 2.585, "share_of_its_oxygens_on_Si": 0.35, "share_of_its_oxygens_on_Hf": 0.6}, "Hg": {"effective_coordination_number": 2.57, "oxygen_bond_angstrom": 2.141, "share_of_its_oxygens_on_Si": 0.36, "share_of_its_oxygens_on_Hf": 0.55}}, "Si_O_Si_bridges": 44, "oxygens_on_one_Si": 8, "O_O_bonds": 0}, "structure_from_the_learned_potentials": {"cell_angstrom": [10.5, 10.5, 30.0], "elements": "O O O O O Si O Si O O O O Si O Si O Si O Si O O O O Si O Si Si Si O Si O O O Si O Si Si O Si Si O O Si O O Si O Si O O O O O O O Si Si O O O O Si O O O O O O Si O O Si O Hf O O O O Hf Hf O O Hf O O Hf O O Hf O Hf O O O O O Hf O Hf O O O O O O O Hf O O O Hf Hf Hf O O Hf O Hf Hf O O O Hf Hf Hf O O O O O O Hf Hf Hf O O Hf O O O O O O Hf Hg Hg Hg Ac O O Ac Ac O Hg O O O O O Ac O O", "tags": "000101110101011001100000000101101110000000101101110011000101111110111101122221211211221121212222121122221221211221121212221111222112111211111212111111111111111111", "positions_angstrom": [[1.98, 3.914, 8.193], [7.871, 2.614, 8.311], [5.545, 5.747, 6.815], [5.4, 8.341, 10.799], [4.013, 0.08, 6.235], [2.261, 2.148, 11.454], [2.95, 3.076, 10.33], [1.007, 4.653, 11.91], [9.98, 6.447, 5.434], [5.052, 1.242, 15.711], [4.756, 4.007, 8.583], [6.11, 0.689, 11.783], [0.583, 4.335, 8.923], [7.276, 9.818, 9.841], [3.99, 8.746, 11.556], [0.914, 9.46, 9.173], [7.845, 2.907, 6.696], [1.145, 3.055, 12.185], [2.085, 10.423, 9.727], [8.814, 4.104, 6.175], [8.344, 1.584, 5.861], [6.611, 7.559, 8.492], [1.002, 4.284, 5.78], [5.262, 9.753, 6.851], [1.362, 9.98, 6.659], [8.335, 0.04, 6.383], [10.143, 5.045, 6.274], [5.176, 2.739, 15.129], [5.351, 8.254, 6.228], [8.49, 5.08, 12.031], [2.428, 7.761, 15.397], [2.798, 0.661, 8.487], [10.108, 5.194, 12.513], [7.572, 0.255, 11.156], [3.531, 1.531, 12.263], [9.176, 7.733, 6.072], [5.084, 4.227, 7.013], [10.095, 8.07, 7.369], [2.203, 3.553, 6.605], [0.196, 9.522, 7.724], [6.27, 3.27, 6.445], [4.989, 9.603, 8.438], [5.139, 1.927, 12.127], [9.394, 0.018, 7.638], [8.456, 1.528, 10.633], [4.354, 3.869, 10.128], [2.123, 1.965, 6.3], [3.647, 6.056, 12.206], [8.258, 9.943, 12.355], [4.268, 5.264, 10.916], [6.756, 10.362, 6.722], [8.835, 9.25, 5.454], [3.052, 7.439, 11.596], [4.336, 9.299, 13.005], [10.26, 2.956, 9.096], [2.582, 0.539, 6.888], [6.294, 7.138, 6.945], [3.226, 9.735, 10.568], [7.734, 7.048, 6.264], [4.678, 6.338, 13.384], [8.462, 4.158, 10.64], [7.613, 4.642, 14.789], [6.642, 3.485, 15.486], [2.259, 5.31, 12.683], [1.39, 0.955, 10.778], [10.331, 5.324, 7.876], [5.432, 2.931, 10.886], [0.927, 5.037, 10.33], [8.722, 2.822, 9.698], [7.895, 4.176, 13.27], [3.7, 4.014, 6.197], [6.08, 8.817, 9.401], [8.445, 1.519, 16.67], [1.879, 7.24, 23.039], [5.376, 0.557, 24.566], [0.128, 0.871, 22.74], [5.375, 3.364, 24.504], [2.062, 2.58, 20.823], [8.879, 1.99, 23.034], [7.02, 2.667, 20.254], [8.922, 7.078, 20.968], [1.876, 0.558, 24.562], [10.468, 2.922, 20.136], [5.279, 7.411, 20.838], [5.38, 8.618, 24.513], [5.38, 7.242, 23.043], [4.043, 4.875, 19.642], [7.194, 7.743, 18.756], [3.629, 9.906, 24.138], [2.106, 6.831, 20.967], [0.13, 9.908, 24.136], [7.06, 6.158, 14.971], [3.628, 0.872, 22.746], [8.879, 5.805, 24.564], [5.374, 5.804, 24.566], [7.132, 8.65, 22.561], [3.583, 1.146, 19.93], [0.128, 6.124, 22.744], [0.726, 10.038, 18.842], [0.36, 1.476, 18.886], [1.877, 5.804, 24.56], [3.628, 6.125, 22.744], [1.875, 3.365, 24.499], [7.128, 6.125, 22.751], [2.231, 10.119, 20.208], [3.622, 3.394, 22.549], [0.126, 4.654, 24.129], [3.209, 1.852, 18.18], [0.128, 8.645, 22.558], [9.726, 9.059, 19.658], [2.721, 4.714, 20.937], [3.624, 4.654, 24.13], [5.377, 1.99, 23.037], [1.006, 9.549, 16.934], [9.894, 6.674, 18.133], [7.13, 9.908, 24.142], [8.859, 2.088, 20.984], [1.877, 1.989, 23.03], [7.807, 8.81, 20.309], [1.882, 8.616, 24.508], [8.877, 3.366, 24.503], [0.123, 3.396, 22.546], [1.076, 7.37, 16.818], [7.909, 3.362, 17.343], [0.147, 6.866, 19.961], [9.01, 3.623, 18.927], [7.126, 3.399, 22.551], [7.128, 0.875, 22.753], [8.88, 8.617, 24.516], [0.838, 4.842, 20.038], [4.525, 9.966, 19.22], [7.126, 4.655, 24.135], [5.843, 6.08, 19.297], [3.562, 8.298, 19.89], [7.303, 0.047, 19.681], [8.883, 0.558, 24.564], [8.256, 6.839, 16.823], [7.75, 8.579, 16.095], [1.606, 7.963, 18.845], [2.125, 5.611, 16.975], [6.489, 2.401, 18.334], [3.637, 8.648, 22.556], [8.806, 4.597, 15.895], [8.88, 7.244, 23.044], [10.032, 1.112, 15.536], [0.076, 9.907, 12.801], [2.605, 3.698, 17.546], [6.694, 8.189, 13.63], [4.078, 3.811, 15.55], [9.99, 7.04, 15.638], [6.416, 10.288, 17.366], [4.312, 6.307, 15.919], [5.23, 1.949, 20.9], [10.498, 7.426, 13.511], [1.052, 0.755, 14.283], [5.413, 2.637, 13.513], [4.312, 7.246, 18.378], [6.69, 4.575, 20.218], [6.783, 5.45, 17.552], [3.172, 10.021, 15.079], [7.883, 6.536, 12.072], [5.089, 8.754, 15.666]]}, "structure_after_r2SCAN": {"cell_angstrom": [10.5, 10.5, 30.0], "elements": "O O O O O Si O Si O O O O Si O Si O Si O Si O O O O Si O Si Si Si O Si O O O Si O Si Si O Si Si O O Si O O Si O Si O O O O O O O Si Si O O O O Si O O O O O O Si O O Si O Hf O O O O Hf Hf O O Hf O O Hf O O Hf O Hf O O O O O Hf O Hf O O O O O O O Hf O O O Hf Hf Hf O O Hf O Hf Hf O O O Hf Hf Hf O O O O O O Hf Hf Hf O O Hf O O O O O O Hf Hg Hg Hg Ac O O Ac Ac O Hg O O O O O Ac O O", "tags": "000101110101011001100000000101101110000000101101110011000101111110111101122221211211221121212222121122221221211221121212221111222112111211111212111111111111111111", "positions_angstrom": [[1.98, 3.914, 8.193], [7.871, 2.614, 8.311], [5.545, 5.747, 6.815], [5.386, 8.322, 10.784], [4.013, 0.08, 6.235], [2.29, 2.145, 11.425], [2.96, 3.109, 10.329], [1.012, 4.62, 11.898], [9.98, 6.447, 5.434], [5.466, 0.739, 15.605], [4.756, 4.007, 8.583], [6.052, 0.626, 11.48], [0.583, 4.335, 8.923], [7.333, 9.739, 9.72], [4.039, 8.777, 11.618], [0.914, 9.46, 9.173], [7.845, 2.907, 6.696], [1.181, 3.031, 12.208], [2.097, 10.41, 9.736], [8.814, 4.104, 6.175], [8.344, 1.584, 5.861], [6.611, 7.559, 8.492], [1.002, 4.284, 5.78], [5.262, 9.753, 6.851], [1.362, 9.98, 6.659], [8.335, 0.04, 6.383], [10.143, 5.045, 6.274], [5.512, 2.256, 15.092], [5.351, 8.254, 6.228], [8.545, 4.97, 12.042], [2.63, 7.224, 15.337], [2.798, 0.661, 8.487], [10.15, 5.219, 12.499], [7.548, 0.219, 10.991], [3.563, 1.54, 12.23], [9.176, 7.733, 6.072], [5.084, 4.227, 7.013], [10.095, 8.07, 7.369], [2.203, 3.553, 6.605], [0.196, 9.522, 7.724], [6.27, 3.27, 6.445], [4.989, 9.603, 8.438], [5.172, 1.86, 12.047], [9.394, 0.018, 7.638], [8.488, 1.472, 10.584], [4.356, 3.906, 10.125], [2.123, 1.965, 6.3], [3.688, 6.035, 12.199], [8.192, 9.852, 12.211], [4.207, 5.349, 10.818], [6.756, 10.362, 6.722], [8.835, 9.25, 5.454], [3.063, 7.479, 11.766], [4.465, 9.279, 13.059], [10.26, 2.956, 9.096], [2.582, 0.539, 6.888], [6.294, 7.138, 6.945], [3.216, 9.712, 10.611], [7.734, 7.048, 6.264], [4.774, 6.144, 13.342], [8.499, 4.11, 10.621], [7.856, 4.236, 14.773], [6.978, 2.988, 15.426], [2.271, 5.304, 12.667], [1.41, 0.975, 10.747], [10.331, 5.324, 7.876], [5.44, 3.027, 10.945], [0.95, 5.021, 10.328], [8.738, 2.797, 9.679], [8.08, 3.925, 13.208], [3.7, 4.014, 6.197], [6.061, 8.792, 9.386], [8.755, 0.978, 16.648], [2.248, 6.505, 22.936], [5.745, -0.178, 24.464], [0.497, 0.135, 22.637], [5.744, 2.629, 24.402], [2.431, 1.91, 20.697], [9.248, 1.255, 22.931], [7.376, 1.997, 20.194], [9.232, 6.347, 20.863], [2.245, -0.178, 24.459], [10.821, 2.279, 20.062], [5.719, 6.788, 20.744], [5.749, 7.882, 24.41], [5.748, 6.506, 22.94], [4.415, 4.181, 19.602], [7.544, 7.127, 18.604], [3.998, 9.171, 24.035], [2.478, 6.152, 20.874], [0.499, 9.173, 24.033], [7.228, 5.722, 15.004], [3.997, 0.136, 22.644], [9.248, 5.07, 24.461], [5.742, 5.068, 24.464], [7.501, 7.914, 22.459], [3.917, 0.504, 19.825], [0.497, 5.388, 22.642], [1.037, 9.378, 18.927], [0.689, 0.798, 18.841], [2.246, 5.069, 24.457], [3.997, 5.389, 22.641], [2.244, 2.629, 24.396], [7.496, 5.39, 22.648], [2.594, 9.48, 20.217], [3.99, 2.659, 22.446], [0.494, 3.918, 24.026], [3.518, 1.143, 18.022], [0.497, 7.909, 22.456], [10.032, 8.396, 19.686], [3.08, 4.019, 20.872], [3.993, 3.919, 24.028], [5.746, 1.254, 22.935], [1.252, 8.974, 16.971], [10.212, 6.086, 18.064], [7.498, 9.172, 24.04], [9.221, 1.415, 20.878], [2.246, 1.254, 22.928], [8.08, 8.109, 20.259], [2.25, 7.88, 24.405], [9.246, 2.63, 24.4], [0.492, 2.66, 22.443], [1.369, 6.72, 16.895], [8.25, 2.854, 17.296], [0.484, 6.188, 19.945], [9.412, 3.022, 18.832], [7.495, 2.663, 22.449], [7.497, 0.14, 22.65], [9.249, 7.881, 24.413], [1.196, 4.19, 19.97], [4.838, 9.308, 19.134], [7.495, 3.92, 24.032], [6.189, 5.401, 19.242], [3.928, 7.661, 19.877], [7.624, -0.627, 19.682], [9.252, -0.177, 24.461], [8.515, 6.372, 16.773], [8.078, 8.134, 16.007], [1.938, 7.349, 18.824], [2.371, 4.986, 16.961], [6.855, 1.827, 18.262], [4.006, 7.912, 22.454], [9.086, 4.189, 15.833], [9.248, 6.508, 22.941], [10.387, 0.087, 15.862], [-0.411, 9.972, 12.894], [2.922, 3.062, 17.524], [6.735, 7.866, 13.697], [4.374, 3.263, 15.566], [10.292, 6.633, 15.594], [6.778, 9.774, 17.365], [4.61, 5.757, 15.914], [5.577, 1.261, 20.787], [11.435, 7.174, 13.832], [1.126, -0.493, 14.161], [5.662, 2.305, 13.47], [4.614, 6.557, 18.368], [7.058, 3.914, 20.144], [7.113, 4.839, 17.506], [3.466, 9.623, 15.352], [7.831, 6.366, 12.07], [5.269, 8.234, 15.709]]}, "run_times": ["melt and quench of 2 cells with the learned potential PET-MAD, 64 runs (162 atoms): 2,187 to 12,971 s each on 4 vCPUs (AMD EPYC, Intel Xeon).", "r²SCAN relaxation, 117 runs (162 atoms): 395 to 4,771 s each on 16 vCPUs (AMD EPYC, Intel Xeon).", "HSE06 single point (162 atoms): 1,364 s on 16 vCPUs (AMD EPYC)."]}